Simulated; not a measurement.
{"formula": "MgAg5", "space_group": "Cmmm", "property": "optical response and colour of a metal", "method": {"name": "r²SCAN", "program": "dft", "known_error": "In our tests on 21 metals, its reflectance near 633 nm missed the measured one by 4 percentage points in the median, but by 19 to 28 in copper, TiN and AuAl₂, and in an earlier test by 38 in VN."}, "notes": ["The spectrum is that of independent particles, without local fields or spin–orbit coupling. The free electrons' damping isn't calculated, but taken as 0.1 eV. The transitions between bands are smeared by 0.1 eV, and their lifetimes, which would smooth peaks and dips, are left out.", "A reflectance is a flat surface's at normal incidence, and the colour is that of its mirror reflection in daylight. They and ε are means over polarisations. The film is free-standing and has that mean ε, and the sunlight is AM1.5G. The sphere is far smaller than the wavelength, and a value for a range is a mean over photon energy.", "r²SCAN puts the filled d bands of Ag too high, so any transitions from them begin too low, in a true metal by some tenths of an eV.", "The lowest plasmon is taken as the first energy at which ε₁ rises through zero with an ε₂ under 2, or under 5 if that zero is sharp. The strongest peak of energy loss can lie far higher."], "structure": {"cell": {"a": 4.074, "b": 12.388, "c": 4.133}, "sites": [["Mg", "2a", 0, 0, 0], ["Ag", "2c", 0.5, 0, 0.5], ["Ag", "4i", 0, 0.3341, 0], ["Ag", "4j", 0, 0.1668, 0.5]], "relaxed_in": "r²SCAN", "starting_structure": "a calculated one from the Alexandria database"}, "values": {"unscreened_plasma_energy_of_free_electrons_eV": 8.47, "least_unscreened_plasma_energy_over_polarisations_eV": 8.37, "polarisation_of_plasmon_and_onset": "none, as they are those of the mean ε", "lowest_plasmon_eV": 7.25, "interband_onset_eV": null, "reflectance_percent": {"450 nm": 70, "550 nm": 94, "633 nm": 95, "650 nm": 95}, "permittivity_at_633_nm": {"ε1": -18, "ε2": 2.1}, "interband_ε2": {"0.5 eV": 56, "0.75 eV": 15, "1 eV": 6.5, "1.25 eV": 3.9, "1.5 eV": 2.4, "2 eV": 1.1, "3 eV": 3.8, "5 eV": 3.7}, "plasmonic_quality_−ε1/ε2_at_633_nm": 8.4, "colour_CIELAB": {"L*": 97, "a*": -6, "b*": 16, "C*": 17}, "sunlight_absorbed_by_an_opaque_piece_percent": 10, "daylight_through_a_10_nm_film_percent": 56, "width_of_hyperbolic_range_eV": 0.0, "absorption_of_a_small_sphere_in_water_um2_per_um3": {"400 to 700 nm": 39, "700 to 1350 nm": 0.6}, "mean_interband_ε2_from_800_to_2500_nm": 12}, "ground_state": {"method": "r²SCAN", "program": "dft", "energy_above_hull_meV_per_atom": 1, "magnetic_order": "none"}, "notes_on_the_results": {"notes": ["The free electrons' plasma energy is 8.47 eV (8.5 along a, 8.4 along b and 8.6 along c). With the transitions between bands, the lowest plasmon lies at 7.25 eV, where the mean ε₁ rises through zero and ε₂, with the free electrons' part, is 1.8. By axis, the lowest plasmons are: 7.31 eV along a, 7.24 eV along b and 7.20 eV along c.", "Up to 8 eV, the mean ε₂ of the transitions between bands has a local peak of 4.3 at 3.2 eV. It is already over 1 at 0.3 eV, the lowest energy that is looked at, so no onset is given. But it falls under 1 higher up. Counting only energies below 5 eV, it stays there longest from 2.11 eV, and that stretch ends at 2.67 eV. A clear window, in which it stays under 1 just above the plasmon, is looked for only where the plasmon lies under 5 eV.", "Between 0.5 and 5 eV, a small sphere of it in water absorbs with its most prominent peak at 2.76 eV, where its cross-section for each volume is 141 μm² per μm³ and ε is −4.1 + 1.7i for the polarisation that absorbs most. The sphere's plasmon needs ε₁ near −3.5 and a small ε₂.", "From 7.20 eV to 7.31 eV, ε₁ is negative for one polarisation and positive for another. But to count as hyperbolic it has to be larger in size than ε₂ in both, and no such range is 0.05 eV wide. Within that stretch it comes nearest at 7.26 eV, where ε is −0.05 + 1.8i along a, 0.02 + 1.7i along b and 0.05 + 1.8i along c."]}, "run_times": {"this_property": ["r²SCAN single point with independent-particle optics (6 atoms, 576 k-points, 87 bands, k·p interpolation between the k-points): 57 s on 4 vCPUs (AMD EPYC)."]}}